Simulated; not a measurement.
{"formula": "CeCu2Sn2", "space_group": "P4/nmm", "property": "electric field gradients and quadrupole couplings", "method": {"name": "r²SCAN", "program": "dft", "known_error": "In our tests on 74 crystals, none a known magnet or with a U, 83 quadrupole couplings lay typically 10% from the measured ones, but small ones can be far off, and in four salts with nearly degenerate d orbitals Fe's Mössbauer splittings were mostly 1.6 to 3 times too large."}, "notes": ["Spin–orbit coupling is left out, which can move the gradients at and beside Ce and Sn. In our tests it moved some heavy elements' by next to nothing, and Bi's in Bi₂Se₃ by over half.", "The gradients are those of the magnetic state, whose order, uneven filling of the orbitals or slight distortion can give a site a gradient or an asymmetry that the structure's symmetry forbids. An NQR line leaves out the hyperfine field of that order, which would split it.", "The remaining notes are on the crystal's structure and ground state.", "r²SCAN leaves the 4f electron of trivalent Ce at the Fermi level, which can make an insulator a metal. A partly filled 4f shell has several states in r²SCAN, and a calculation can end in one that is up to 0.1 eV per atom above the lowest.", "r²SCAN can give a metal moments that are too large, or that the real one lacks, and can choose the wrong order."], "caution": "Some of these results are doubtful; see the notes after them.", "structure": {"origin_choice": 2, "cell": {"a": 4.487, "c": 10.491}, "sites": [["Ce", "2c", 0.25, 0.25, 0.2391], ["Cu", "2a", 0.75, 0.25, 0], ["Cu", "2c", 0.25, 0.25, 0.6335], ["Sn", "2b", 0.75, 0.25, 0.5], ["Sn", "2c", 0.25, 0.25, 0.8744]], "relaxed_in": "r²SCAN", "starting_structure": "a calculated one from the Materials Project"}, "values": {"sites": null}, "ground_state": {"method": "r²SCAN", "program": "dft", "energy_above_hull_meV_per_atom": 0, "magnetic_order": "antiferromagnetic"}, "notes_on_the_results": {"notes": ["The gradients are for atoms at rest. Vzz is the tensor's principal value of largest size, in 10²¹ V/m², and η its asymmetry. C_Q is the size of eQVzz/h, for ⁶³Cu, which has spin 3/2 and Q = −220 mb (Stone, IAEA, INDC(NDS)-0833, 2021). A site's number counts its element's sites in the structure's order. None is given as a value, since a gradient at Cu didn't settle.", "At Cu1, Vzz = −1.58 along c and η = 0.10, so ⁶³Cu has C_Q = 8.38 MHz and its NQR line at 4.20 MHz. A coarser mesh of k-points changes it by 20%.", "The gradient at Cu2 didn't settle, since its Vzz of about −0.40 changes by 0.21 on a coarser mesh of k-points.", "By Löwdin's projections, Cu1's d orbitals hold 9.74 electrons, and dxy + dx²−y² − (dxz + dyz)/2 − dz² is +0.01, with z along the axis of Vzz. These counts move charge from anions to cations, so they compare only between sites with like neighbours, and to about 0.03 electron. A positive imbalance makes Vzz more positive, but uneven p orbitals, which aren't counted, often outweigh it.", "Vzz at other sites: Ce −14.4, Sn1 −18.0, Sn2 +2.36. Vzz at Ce is unsure, since the f shell may be partly filled, and this calculation can't be relied on for which of its orbitals are filled. Vzz at Sn2 is unsure, since it changes much with the k-points.", "At another element's site that isn't called unsure, a coarser mesh of k-points may change the gradient by up to a quarter, or by 0.04 × 10²¹ V/m² where it is small.", "The remaining notes are on the crystal's structure and ground state.", "Learned potentials relaxed some other structures of this formula and put them higher, and DFT didn't calculate them, so one may still be lower."]}, "run_times": {"this_property": ["r²SCAN single point with electric field gradients, 2 runs (20 atoms, spin-polarised): 1.8 min (216 k-points) and 9.3 min (432 k-points) on 16 vCPUs.", "r²SCAN single point (20 atoms, 216 k-points, spin-polarised): 2.2 min on 16 vCPUs (AMD EPYC).", "Together these used 3.5 vCPU-hours."]}}